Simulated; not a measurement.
{"material": "amorphous Si₀.₆Al₀.₄O₁.₅₄N₀.₁₇ on GaN", "family": "amorphous insulators on GaN and silicon carbide", "design": {"channel": "GaN", "host": "Si", "guest": "Al", "share": 0.4, "nitrogen": 0.1}, "what": "one periodic stack of amorphous Si₀.₆Al₀.₄O₁.₅₄N₀.₁₇ and GaN(0001), with two interfaces", "formula": "Al19Ga120H18N129O80Si28", "method": "Quenched from the melt with the learned potential PET-MAD, and partly relaxed in r²SCAN with the channel's inner planes held. The barriers use this stack's line-up, HSE06 edges for the channel, and dielectric-dependent PBE0 edges for the vibrating glass. The channel is two mirrored halves, whose backs are capped with hydrogen and face each other across a gap.", "check_against_measurements": {"summary": "Barriers for holes were compared with 18 photoemission values from three groups, mostly of simple oxides on GaN. A change of insulator within one group's values was 0.63 eV off, against 1.03 eV for predicting no change, but among the metal oxides alone it was hardly better than predicting no change. Barriers for electrons failed the same check (1.6 eV off, no better than no change), and oxynitrides, the interface's own dipole and the other properties are unchecked.", "properties": {"barrier for holes": {"bar": "missed, with an error in a change of 0.63 eV, where 0.5 was allowed and predicting no change gives 1.03", "least_change_taken_as_resolved": "0.65 eV"}}, "failed": {"barrier for electrons": "an error in a change of 1.63 eV, against a bar of 0.50 and 1.60 for predicting no change"}}, "known_limit": "Against 12 measured cases on GaN and SiC, ten of this method's conduction edges were within about 0.8 eV, as often high as low. MgO's was about 3 eV too low, and that of an oxide of Al and Ti 1.5 eV too high. So a change in the barrier for electrons between insulators was no better than predicting none.", "caveats": ["By our own rule, a cell is partly crystallised if its cations' strongest Bragg peak is over half a perfect crystal's. Glassy ones have 0.15 to 0.4 of it, and some lie between.", "The hybrid's gaps of these glasses can miss those of real films by about 2 eV either way. Silica's is 9.9 eV against a measured 8.9 (Afanas'ev and Stesmans, 2000), and MgO's barriers on GaN are 2.3 eV for holes and 0.1 for electrons, against a measured 1.2 and 2.8 (Supardan and colleagues, 2019)."], "against_photoemission": "This very pair wasn't compared. In the check's SiO₂ on GaN, the barrier for holes is within 0.1 eV of the median of 2 series of measurements (whose values span 1.2 eV). Nitrogen moves the valence edge, and this design may miss by another amount.", "quench_ps": 13.8, "partly_crystallised": false, "strongest_bragg_peak_of_the_cations": 0.262, "barriers_ev": {"electrons": 4.142, "holes": 0.562}, "r2scan_gap_at_one_k_point_ev": 0.17, "largest_force_left_ev_angstrom": 0.117, "structure_from_learned_potential": {"lattice_angstrom": [[9.567, 5.524, 0.0], [-9.567, 5.524, 0.0], [0.0, 0.0, 46.538]], "sites_fractional": [["Ga", 0.0094, 0.5022, 0.6016], ["Ga", 0.166, 0.8413, 0.6028], ["Ga", 0.9973, 0.0169, 0.6014], ["Ga", 0.1774, 0.3411, 0.6022], ["Ga", 0.3222, 0.6637, 0.6063], ["Ga", 0.3371, 0.1713, 0.6011], ["Ga", 0.49, 0.4941, 0.6041], ["Ga", 0.6663, 0.8348, 0.5997], ["Ga", 0.5009, 0.0029, 0.5986], ["Ga", 0.6865, 0.3388, 0.6041], ["Ga", 0.837, 0.6802, 0.6061], ["Ga", 0.8435, 0.1838, 0.6036], ["N", 0.1692, 0.6792, 0.5889], ["N", 0.3327, 0.0037, 0.5886], ["N", 0.1718, 0.1722, 0.5884], ["N", 0.3368, 0.5126, 0.5884], ["N", 0.4938, 0.8288, 0.5901], ["N", 0.5114, 0.337, 0.5913], ["N", 0.6624, 0.6626, 0.5907], ["N", 0.8281, 0.005, 0.588], ["N", 0.6676, 0.1661, 0.5874], ["N", 0.8439, 0.5156, 0.5909], ["N", 0.0024, 0.8473, 0.5899], ["N", 0.0102, 0.3392, 0.5874], ["Ga", 0.1678, 0.6684, 0.5471], ["Ga", 0.3323, 0.9999, 0.5464], ["Ga", 0.167, 0.1674, 0.5464], ["Ga", 0.3338, 0.5024, 0.5469], ["Ga", 0.4979, 0.831, 0.5471], ["Ga", 0.5027, 0.3344, 0.5477], ["Ga", 0.6663, 0.6649, 0.5476], ["Ga", 0.833, 0.0014, 0.5464], ["Ga", 0.6677, 0.1672, 0.5463], ["Ga", 0.835, 0.5027, 0.548], ["Ga", 0.0002, 0.8347, 0.5475], ["Ga", 0.0009, 0.3335, 0.5463], ["N", 0.0, 0.5, 0.5333], ["N", 0.1667, 0.8333, 0.5333], ["N", 0.0, 0.0, 0.5333], ["N", 0.1667, 0.3333, 0.5333], ["N", 0.3333, 0.6667, 0.5333], ["N", 0.3333, 0.1667, 0.5333], ["N", 0.5, 0.5, 0.5333], ["N", 0.6667, 0.8333, 0.5333], ["N", 0.5, 0.0, 0.5333], ["N", 0.6667, 0.3333, 0.5333], ["N", 0.8333, 0.6667, 0.5333], ["N", 0.8333, 0.1667, 0.5333], ["Ga", 0.0, 0.5, 0.4913], ["Ga", 0.1667, 0.8333, 0.4913], ["Ga", 0.0, 0.0, 0.4913], ["Ga", 0.1667, 0.3333, 0.4913], ["Ga", 0.3333, 0.6667, 0.4913], ["Ga", 0.3333, 0.1667, 0.4913], ["Ga", 0.5, 0.5, 0.4913], ["Ga", 0.6667, 0.8333, 0.4913], ["Ga", 0.5, 0.0, 0.4913], ["Ga", 0.6667, 0.3333, 0.4913], ["Ga", 0.8333, 0.6667, 0.4913], ["Ga", 0.8333, 0.1667, 0.4913], ["N", 0.1667, 0.6667, 0.4775], ["N", 0.3333, 1.0, 0.4775], ["N", 0.1667, 0.1667, 0.4775], ["N", 0.3333, 0.5, 0.4775], ["N", 0.5, 0.8333, 0.4775], ["N", 0.5, 0.3333, 0.4775], ["N", 0.6667, 0.6667, 0.4775], ["N", 0.8333, 1.0, 0.4775], ["N", 0.6667, 0.1667, 0.4775], ["N", 0.8333, 0.5, 0.4775], ["N", 0.0, 0.8333, 0.4775], ["N", 1.0, 0.3333, 0.4775], ["Ga", 0.1667, 0.6667, 0.4355], ["Ga", 0.3333, 1.0, 0.4355], ["Ga", 0.1667, 0.1667, 0.4355], ["Ga", 0.3333, 0.5, 0.4355], ["Ga", 0.5, 0.8333, 0.4355], ["Ga", 0.5, 0.3333, 0.4355], ["Ga", 0.6667, 0.6667, 0.4355], ["Ga", 0.8333, 1.0, 0.4355], ["Ga", 0.6667, 0.1667, 0.4355], ["Ga", 0.8333, 0.5, 0.4355], ["Ga", 0.0, 0.8333, 0.4355], ["Ga", 1.0, 0.3333, 0.4355], ["N", 0.0, 0.5, 0.4217], ["N", 0.1667, 0.8333, 0.4217], ["N", 0.0, 0.0, 0.4217], ["N", 0.1667, 0.3333, 0.4217], ["N", 0.3333, 0.6667, 0.4217], ["N", 0.3333, 0.1667, 0.4217], ["N", 0.5, 0.5, 0.4217], ["N", 0.6667, 0.8333, 0.4217], ["N", 0.5, 0.0, 0.4217], ["N", 0.6667, 0.3333, 0.4217], ["N", 0.8333, 0.6667, 0.4217], ["N", 0.8333, 0.1667, 0.4217], ["Ga", 0.0, 0.5, 0.3797], ["Ga", 0.1667, 0.8333, 0.3797], ["Ga", 0.0, 0.0, 0.3797], ["Ga", 0.1667, 0.3333, 0.3797], ["Ga", 0.3333, 0.6667, 0.3797], ["Ga", 0.3333, 0.1667, 0.3797], ["Ga", 0.5, 0.5, 0.3797], ["Ga", 0.6667, 0.8333, 0.3797], ["Ga", 0.5, 0.0, 0.3797], ["Ga", 0.6667, 0.3333, 0.3797], ["Ga", 0.8333, 0.6667, 0.3797], ["Ga", 0.8333, 0.1667, 0.3797], ["N", 0.1667, 0.6667, 0.3659], ["N", 0.3333, 1.0, 0.3659], ["N", 0.1667, 0.1667, 0.3659], ["N", 0.3333, 0.5, 0.3659], ["N", 0.5, 0.8333, 0.3659], ["N", 0.5, 0.3333, 0.3659], ["N", 0.6667, 0.6667, 0.3659], ["N", 0.8333, 1.0, 0.3659], ["N", 0.6667, 0.1667, 0.3659], ["N", 0.8333, 0.5, 0.3659], ["N", 0.0, 0.8333, 0.3659], ["N", 1.0, 0.3333, 0.3659], ["H", 0.3333, 1.0, 0.344], ["H", 0.1667, 0.1667, 0.344], ["H", 0.3333, 0.5, 0.344], ["H", 0.5, 0.8333, 0.344], ["H", 0.6667, 0.6667, 0.344], ["H", 0.6667, 0.1667, 0.344], ["H", 0.8333, 0.5, 0.344], ["H", 0.0, 0.8333, 0.344], ["H", 1.0, 0.3333, 0.344], ["Ga", 0.9967, 0.4903, 0.0001], ["Ga", 0.1724, 0.8392, 0.0011], ["Ga", 0.007, 0.9978, 0.0033], ["Ga", 0.1743, 0.3326, 0.0002], ["Ga", 0.3392, 0.6626, 0.9981], ["Ga", 0.3495, 0.1679, 0.0035], ["Ga", 0.5115, 0.5073, 0.9996], ["Ga", 0.6713, 0.8365, 0.0017], ["Ga", 0.4984, 0.0038, 0.9977], ["Ga", 0.6554, 0.3254, 0.9969], ["Ga", 0.8413, 0.6692, 0.0026], ["Ga", 0.8472, 0.1647, 0.9981], ["N", 0.1673, 0.6626, 0.0097], ["N", 0.3354, 0.9937, 0.0168], ["N", 0.1766, 0.1674, 0.0129], ["N", 0.3394, 0.4991, 0.0132], ["N", 0.5002, 0.8332, 0.013], ["N", 0.5082, 0.3437, 0.0154], ["N", 0.6754, 0.6726, 0.0146], ["N", 0.8401, 0.0012, 0.0149], ["N", 0.6765, 0.1668, 0.0101], ["N", 0.8335, 0.4951, 0.013], ["N", 0.0058, 0.8312, 0.0161], ["N", 0.0072, 0.332, 0.0138], ["Ga", 0.1672, 0.6663, 0.0549], ["Ga", 0.3339, 0.9987, 0.0572], ["Ga", 0.1684, 0.1674, 0.056], ["Ga", 0.3347, 0.5002, 0.0555], ["Ga", 0.4995, 0.8337, 0.0551], ["Ga", 0.5024, 0.3358, 0.0565], ["Ga", 0.6674, 0.6673, 0.0563], ["Ga", 0.8335, 0.0004, 0.0564], ["Ga", 0.6679, 0.1667, 0.0542], ["Ga", 0.8328, 0.4985, 0.0554], ["Ga", 0.0007, 0.8327, 0.0572], ["Ga", 0.0004, 0.3325, 0.0559], ["N", 0.0, 0.5, 0.0696], ["N", 0.1667, 0.8333, 0.0696], ["N", 0.0, 0.0, 0.0696], ["N", 0.1667, 0.3333, 0.0696], ["N", 0.3333, 0.6667, 0.0696], ["N", 0.3333, 0.1667, 0.0696], ["N", 0.5, 0.5, 0.0696], ["N", 0.6667, 0.8333, 0.0696], ["N", 0.5, 0.0, 0.0696], ["N", 0.6667, 0.3333, 0.0696], ["N", 0.8333, 0.6667, 0.0696], ["N", 0.8333, 0.1667, 0.0696], ["Ga", 0.0, 0.5, 0.1116], ["Ga", 0.1667, 0.8333, 0.1116], ["Ga", 0.0, 0.0, 0.1116], ["Ga", 0.1667, 0.3333, 0.1116], ["Ga", 0.3333, 0.6667, 0.1116], ["Ga", 0.3333, 0.1667, 0.1116], ["Ga", 0.5, 0.5, 0.1116], ["Ga", 0.6667, 0.8333, 0.1116], ["Ga", 0.5, 0.0, 0.1116], ["Ga", 0.6667, 0.3333, 0.1116], ["Ga", 0.8333, 0.6667, 0.1116], ["Ga", 0.8333, 0.1667, 0.1116], ["N", 0.1667, 0.6667, 0.1254], ["N", 0.3333, 1.0, 0.1254], ["N", 0.1667, 0.1667, 0.1254], ["N", 0.3333, 0.5, 0.1254], ["N", 0.5, 0.8333, 0.1254], ["N", 0.5, 0.3333, 0.1254], ["N", 0.6667, 0.6667, 0.1254], ["N", 0.8333, 1.0, 0.1254], ["N", 0.6667, 0.1667, 0.1254], ["N", 0.8333, 0.5, 0.1254], ["N", 0.0, 0.8333, 0.1254], ["N", 1.0, 0.3333, 0.1254], ["Ga", 0.1667, 0.6667, 0.1674], ["Ga", 0.3333, 1.0, 0.1674], ["Ga", 0.1667, 0.1667, 0.1674], ["Ga", 0.3333, 0.5, 0.1674], ["Ga", 0.5, 0.8333, 0.1674], ["Ga", 0.5, 0.3333, 0.1674], ["Ga", 0.6667, 0.6667, 0.1674], ["Ga", 0.8333, 1.0, 0.1674], ["Ga", 0.6667, 0.1667, 0.1674], ["Ga", 0.8333, 0.5, 0.1674], ["Ga", 0.0, 0.8333, 0.1674], ["Ga", 1.0, 0.3333, 0.1674], ["N", 0.0, 0.5, 0.1812], ["N", 0.1667, 0.8333, 0.1812], ["N", 0.0, 0.0, 0.1812], ["N", 0.1667, 0.3333, 0.1812], ["N", 0.3333, 0.6667, 0.1812], ["N", 0.3333, 0.1667, 0.1812], ["N", 0.5, 0.5, 0.1812], ["N", 0.6667, 0.8333, 0.1812], ["N", 0.5, 0.0, 0.1812], ["N", 0.6667, 0.3333, 0.1812], ["N", 0.8333, 0.6667, 0.1812], ["N", 0.8333, 0.1667, 0.1812], ["Ga", 0.0, 0.5, 0.2232], ["Ga", 0.1667, 0.8333, 0.2232], ["Ga", 0.0, 0.0, 0.2232], ["Ga", 0.1667, 0.3333, 0.2232], ["Ga", 0.3333, 0.6667, 0.2232], ["Ga", 0.3333, 0.1667, 0.2232], ["Ga", 0.5, 0.5, 0.2232], ["Ga", 0.6667, 0.8333, 0.2232], ["Ga", 0.5, 0.0, 0.2232], ["Ga", 0.6667, 0.3333, 0.2232], ["Ga", 0.8333, 0.6667, 0.2232], ["Ga", 0.8333, 0.1667, 0.2232], ["N", 0.1667, 0.6667, 0.237], ["N", 0.3333, 1.0, 0.237], ["N", 0.1667, 0.1667, 0.237], ["N", 0.3333, 0.5, 0.237], ["N", 0.5, 0.8333, 0.237], ["N", 0.5, 0.3333, 0.237], ["N", 0.6667, 0.6667, 0.237], ["N", 0.8333, 1.0, 0.237], ["N", 0.6667, 0.1667, 0.237], ["N", 0.8333, 0.5, 0.237], ["N", 0.0, 0.8333, 0.237], ["N", 1.0, 0.3333, 0.237], ["H", 0.3333, 1.0, 0.2589], ["H", 0.1667, 0.1667, 0.2589], ["H", 0.3333, 0.5, 0.2589], ["H", 0.5, 0.8333, 0.2589], ["H", 0.6667, 0.6667, 0.2589], ["H", 0.6667, 0.1667, 0.2589], ["H", 0.8333, 0.5, 0.2589], ["H", 0.0, 0.8333, 0.2589], ["H", 1.0, 0.3333, 0.2589], ["Si", 0.7779, 0.1415, 0.9062], ["Si", 0.7267, 0.7521, 0.6606], ["O", 0.1762, 0.9152, 0.9638], ["O", 0.4339, 0.6026, 0.715], ["O", 0.9054, 0.0777, 0.6857], ["O", 0.4872, 0.5403, 0.8556], ["Si", 0.4817, 0.2905, 0.7823], ["Al", 0.6132, 0.8994, 0.882], ["O", 0.7679, 0.0055, 0.7349], ["Al", 0.7017, 0.5607, 0.9449], ["Al", 0.7572, 0.5207, 0.7485], ["O", 0.8919, 0.6175, 0.8226], ["Si", 0.8377, 0.7045, 0.8044], ["Al", 0.009, 0.7508, 0.6645], ["O", 0.4415, 0.0794, 0.6869], ["O", 0.3375, 0.9229, 0.8424], ["N", 0.4985, 0.7964, 0.8513], ["O", 0.1688, 0.2365, 0.6729], ["O", 0.37, 0.8275, 0.7101], ["Si", 0.8655, 0.4714, 0.8365], ["O", 0.2191, 0.3431, 0.8273], ["O", 0.3361, 0.3776, 0.632], ["Si", 0.0303, 0.3208, 0.9402], ["Si", 0.0119, 0.1992, 0.6655], ["Al", 0.3922, 0.3711, 0.8453], ["O", 0.3894, 0.5365, 0.7839], ["O", 0.184, 0.0874, 0.7224], ["O", 0.6818, 0.4217, 0.6555], ["Al", 0.3101, 0.4927, 0.9351], ["N", 0.8643, 0.7492, 0.6446], ["Si", 0.9859, 0.9733, 0.7798], ["Si", 0.1121, 0.7946, 0.8891], ["N", 0.6643, 0.68, 0.8137], ["Si", 0.4115, 0.2822, 0.9059], ["Si", 0.3247, 0.7696, 0.85], ["O", 0.9712, 0.9077, 0.7476], ["O", 0.9484, 0.2506, 0.9093], ["O", 0.9188, 0.1592, 0.96], ["O", 0.7228, 0.2583, 0.6916], ["Al", 0.3561, 0.0322, 0.9489], ["O", 0.7185, 0.202, 0.9321], ["Si", 0.5879, 0.1165, 0.7009], ["N", 0.196, 0.7057, 0.8793], ["O", 0.7147, 0.7975, 0.8693], ["N", 0.6769, 0.531, 0.7127], ["O", 0.9653, 0.8655, 0.8053], ["Al", 0.0586, 0.5204, 0.8896], ["Al", 0.5508, 0.8915, 0.6558], ["O", 0.5823, 0.3445, 0.906], ["O", 0.1683, 0.0783, 0.8349], ["Si", 0.6063, 0.4684, 0.68], ["O", 0.8674, 0.6925, 0.9617], ["Al", 0.3152, 0.5281, 0.7464], ["O", 0.1551, 0.825, 0.7373], ["O", 0.8626, 0.4488, 0.7546], ["O", 0.7189, 0.4132, 0.9588], ["Al", 0.3443, 0.0012, 0.6568], ["O", 0.2583, 0.6487, 0.7503], ["O", 0.7655, 0.993, 0.914], ["Si", 0.7814, 0.0617, 0.7678], ["O", 0.3688, 0.3975, 0.9152], ["O", 0.7282, 0.4369, 0.8574], ["O", 0.1892, 0.5532, 0.6915], ["O", 0.2579, 0.6439, 0.8264], ["O", 0.6145, 0.6959, 0.756], ["Si", 0.9155, 0.381, 0.7791], ["O", 0.1473, 0.4693, 0.9187], ["O", 0.8136, 0.3116, 0.6296], ["O", 0.1481, 0.5245, 0.6325], ["O", 0.3748, 0.6473, 0.9584], ["Al", 0.2221, 0.495, 0.8087], ["O", 0.4432, 0.9332, 0.9589], ["N", 0.397, 0.2843, 0.8119], ["O", 0.4091, 0.7262, 0.6567], ["Al", 0.6174, 0.6611, 0.7201], ["O", 0.8308, 0.3685, 0.8091], ["Si", 0.5825, 0.7023, 0.8455], ["O", 0.2013, 0.9605, 0.8864], ["O", 0.1791, 0.8481, 0.645], ["O", 0.7283, 0.5982, 0.9066], ["Al", 0.2781, 0.037, 0.8546], ["O", 0.635, 0.9961, 0.6872], ["Si", 0.2175, 0.1997, 0.8117], ["Si", 0.731, 0.4578, 0.8915], ["Al", 0.5045, 0.8197, 0.9455], ["Al", 0.361, 0.6814, 0.6934], ["O", 0.8659, 0.2265, 0.7664], ["Al", 0.8342, 0.7682, 0.8892], ["Si", 0.3179, 0.2767, 0.6593], ["O", 0.0645, 0.7632, 0.9236], ["O", 0.0793, 0.4411, 0.7864], ["Si", 0.2885, 0.8012, 0.741], ["O", 0.9857, 0.1551, 0.6314], ["O", 0.0334, 0.8518, 0.694], ["O", 0.4629, 0.1631, 0.9744], ["O", 0.5921, 0.4585, 0.7748], ["N", 0.8712, 0.4615, 0.9078], ["O", 0.952, 0.4031, 0.9583], ["O", 0.6752, 0.8683, 0.9623], ["Si", 0.0055, 0.8397, 0.9452], ["O", 0.5509, 0.5324, 0.9612], ["O", 0.5, 0.8059, 0.9098], ["Si", 0.5649, 0.5989, 0.7838], ["O", 0.4416, 0.3441, 0.6819], ["O", 0.6808, 0.8546, 0.6405], ["O", 0.9858, 0.3325, 0.6695], ["O", 0.9794, 0.9594, 0.9647], ["O", 0.5826, 0.1091, 0.7347], ["O", 0.6858, 0.0897, 0.8778], ["Si", 0.0884, 0.9164, 0.7253], ["Si", 0.8112, 0.37, 0.9381], ["N", 0.7191, 0.8072, 0.6943], ["O", 0.3164, 0.1398, 0.6427], ["Si", 0.7644, 0.9712, 0.7023], ["O", 0.3757, 0.9213, 0.7651], ["O", 0.8573, 0.9985, 0.7862], ["O", 0.4846, 0.9904, 0.6386], ["O", 0.9805, 0.4617, 0.8556], ["O", 0.9602, 0.7429, 0.8735], ["O", 0.5932, 0.5906, 0.6602], ["O", 0.3899, 0.2433, 0.7532], ["O", 0.5505, 0.1919, 0.7842], ["O", 0.3444, 0.1436, 0.9248], ["O", 0.905, 0.8703, 0.9207], ["Si", 0.5282, 0.055, 0.7671], ["Al", 0.8457, 0.9726, 0.9444], ["O", 0.2278, 0.3478, 0.7394], ["Si", 0.0888, 0.5025, 0.6654], ["N", 0.1388, 0.133, 0.7793], ["Si", 0.2309, 0.2079, 0.7473], ["O", 0.9716, 0.5572, 0.666], ["O", 0.3708, 0.2422, 0.8713], ["Al", 0.8061, 0.3736, 0.6644], ["O", 0.8268, 0.6629, 0.7712], ["O", 0.1751, 0.3543, 0.9594], ["O", 0.6282, 0.0039, 0.7811]]}, "structure_after_r2scan": {"lattice_angstrom": [[9.567, 5.524, 0.0], [-9.567, 5.524, 0.0], [0.0, 0.0, 46.538]], "sites_fractional": [["Ga", 0.0059, 0.4988, 0.6018], ["Ga", 0.1612, 0.8372, 0.6029], ["Ga", 0.9932, 0.0141, 0.6018], ["Ga", 0.173, 0.3393, 0.6028], ["Ga", 0.3211, 0.6626, 0.6076], ["Ga", 0.3315, 0.1684, 0.6015], ["Ga", 0.4864, 0.4921, 0.6053], ["Ga", 0.6627, 0.8329, 0.5995], ["Ga", 0.4966, 0.0008, 0.5988], ["Ga", 0.6816, 0.3359, 0.605], ["Ga", 0.832, 0.6772, 0.6057], ["Ga", 0.8394, 0.1805, 0.6039], ["N", 0.1673, 0.676, 0.5893], ["N", 0.328, 0.0012, 0.5886], ["N", 0.1672, 0.1701, 0.5884], ["N", 0.3339, 0.5109, 0.5889], ["N", 0.4909, 0.8277, 0.5899], ["N", 0.5064, 0.3346, 0.5917], ["N", 0.6584, 0.6606, 0.5904], ["N", 0.8252, 0.0027, 0.5879], ["N", 0.6632, 0.1639, 0.5875], ["N", 0.8402, 0.5118, 0.591], ["N", 0.9987, 0.8446, 0.5899], ["N", 0.0057, 0.3357, 0.5874], ["Ga", 0.1679, 0.6682, 0.5474], ["Ga", 0.3318, 0.9997, 0.5466], ["Ga", 0.1664, 0.1672, 0.5467], ["Ga", 0.3338, 0.5025, 0.5474], ["Ga", 0.4974, 0.8309, 0.5473], ["Ga", 0.5022, 0.3343, 0.5481], ["Ga", 0.6656, 0.6645, 0.5478], ["Ga", 0.8326, 0.0013, 0.5465], ["Ga", 0.6672, 0.167, 0.5465], ["Ga", 0.8345, 0.5021, 0.5481], ["Ga", 0.9999, 0.8346, 0.5476], ["Ga", 0.0006, 0.3331, 0.5465], ["N", 0.0, 0.5, 0.5333], ["N", 0.1667, 0.8333, 0.5333], ["N", 0.0, 0.0, 0.5333], ["N", 0.1667, 0.3333, 0.5333], ["N", 0.3333, 0.6667, 0.5333], ["N", 0.3333, 0.1667, 0.5333], ["N", 0.5, 0.5, 0.5333], ["N", 0.6667, 0.8333, 0.5333], ["N", 0.5, 0.0, 0.5333], ["N", 0.6667, 0.3333, 0.5333], ["N", 0.8333, 0.6667, 0.5333], ["N", 0.8333, 0.1667, 0.5333], ["Ga", 0.0, 0.5, 0.4913], ["Ga", 0.1667, 0.8333, 0.4913], ["Ga", 0.0, 0.0, 0.4913], ["Ga", 0.1667, 0.3333, 0.4913], ["Ga", 0.3333, 0.6667, 0.4913], ["Ga", 0.3333, 0.1667, 0.4913], ["Ga", 0.5, 0.5, 0.4913], ["Ga", 0.6667, 0.8333, 0.4913], ["Ga", 0.5, 0.0, 0.4913], ["Ga", 0.6667, 0.3333, 0.4913], ["Ga", 0.8333, 0.6667, 0.4913], ["Ga", 0.8333, 0.1667, 0.4913], ["N", 0.1667, 0.6667, 0.4775], ["N", 0.3333, 1.0, 0.4775], ["N", 0.1667, 0.1667, 0.4775], ["N", 0.3333, 0.5, 0.4775], ["N", 0.5, 0.8333, 0.4775], ["N", 0.5, 0.3333, 0.4775], ["N", 0.6667, 0.6667, 0.4775], ["N", 0.8333, 1.0, 0.4775], ["N", 0.6667, 0.1667, 0.4775], ["N", 0.8333, 0.5, 0.4775], ["N", 0.0, 0.8333, 0.4775], ["N", 1.0, 0.3333, 0.4775], ["Ga", 0.1667, 0.6667, 0.4355], ["Ga", 0.3333, 1.0, 0.4355], ["Ga", 0.1667, 0.1667, 0.4355], ["Ga", 0.3333, 0.5, 0.4355], ["Ga", 0.5, 0.8333, 0.4355], ["Ga", 0.5, 0.3333, 0.4355], ["Ga", 0.6667, 0.6667, 0.4355], ["Ga", 0.8333, 1.0, 0.4355], ["Ga", 0.6667, 0.1667, 0.4355], ["Ga", 0.8333, 0.5, 0.4355], ["Ga", 0.0, 0.8333, 0.4355], ["Ga", 1.0, 0.3333, 0.4355], ["N", 0.0, 0.5, 0.4217], ["N", 0.1667, 0.8333, 0.4217], ["N", 0.0, 0.0, 0.4217], ["N", 0.1667, 0.3333, 0.4217], ["N", 0.3333, 0.6667, 0.4217], ["N", 0.3333, 0.1667, 0.4217], ["N", 0.5, 0.5, 0.4217], ["N", 0.6667, 0.8333, 0.4217], ["N", 0.5, 0.0, 0.4217], ["N", 0.6667, 0.3333, 0.4217], ["N", 0.8333, 0.6667, 0.4217], ["N", 0.8333, 0.1667, 0.4217], ["Ga", 0.0, 0.5, 0.3797], ["Ga", 0.1667, 0.8333, 0.3797], ["Ga", 0.0, 0.0, 0.3797], ["Ga", 0.1667, 0.3333, 0.3797], ["Ga", 0.3333, 0.6667, 0.3797], ["Ga", 0.3333, 0.1667, 0.3797], ["Ga", 0.5, 0.5, 0.3797], ["Ga", 0.6667, 0.8333, 0.3797], ["Ga", 0.5, 0.0, 0.3797], ["Ga", 0.6667, 0.3333, 0.3797], ["Ga", 0.8333, 0.6667, 0.3797], ["Ga", 0.8333, 0.1667, 0.3797], ["N", 0.1667, 0.6667, 0.3659], ["N", 0.3333, 1.0, 0.3659], ["N", 0.1667, 0.1667, 0.3659], ["N", 0.3333, 0.5, 0.3659], ["N", 0.5, 0.8333, 0.3659], ["N", 0.5, 0.3333, 0.3659], ["N", 0.6667, 0.6667, 0.3659], ["N", 0.8333, 1.0, 0.3659], ["N", 0.6667, 0.1667, 0.3659], ["N", 0.8333, 0.5, 0.3659], ["N", 0.0, 0.8333, 0.3659], ["N", 1.0, 0.3333, 0.3659], ["H", 0.3333, 1.0, 0.344], ["H", 0.1667, 0.1667, 0.344], ["H", 0.3333, 0.5, 0.344], ["H", 0.5, 0.8333, 0.344], ["H", 0.6667, 0.6667, 0.344], ["H", 0.6667, 0.1667, 0.344], ["H", 0.8333, 0.5, 0.344], ["H", 0.0, 0.8333, 0.344], ["H", 1.0, 0.3333, 0.344], ["Ga", 0.9921, 0.4874, 0.9995], ["Ga", 0.1686, 0.8367, 0.0008], ["Ga", 0.0038, 0.9956, 0.0025], ["Ga", 0.1713, 0.3318, 0.9996], ["Ga", 0.3357, 0.6608, 0.9979], ["Ga", 0.346, 0.1657, 0.0032], ["Ga", 0.5091, 0.5059, 0.9995], ["Ga", 0.668, 0.8348, 0.0016], ["Ga", 0.4942, 0.0019, 0.997], ["Ga", 0.652, 0.323, 0.9966], ["Ga", 0.8379, 0.6673, 0.0023], ["Ga", 0.8445, 0.1627, 0.9976], ["N", 0.1638, 0.6603, 0.0098], ["N", 0.3318, 0.9913, 0.0168], ["N", 0.1735, 0.1661, 0.0125], ["N", 0.3367, 0.4977, 0.0132], ["N", 0.497, 0.8315, 0.013], ["N", 0.5052, 0.341, 0.0153], ["N", 0.6731, 0.6716, 0.0148], ["N", 0.8378, 0.9997, 0.0148], ["N", 0.6735, 0.1648, 0.0099], ["N", 0.8306, 0.4935, 0.0129], ["N", 0.0027, 0.8297, 0.016], ["N", 0.0045, 0.3304, 0.0137], ["Ga", 0.1667, 0.666, 0.0545], ["Ga", 0.3337, 0.9984, 0.057], ["Ga", 0.1681, 0.1673, 0.0556], ["Ga", 0.3344, 0.5, 0.0552], ["Ga", 0.4989, 0.8336, 0.0549], ["Ga", 0.5021, 0.3356, 0.0562], ["Ga", 0.6672, 0.6674, 0.0561], ["Ga", 0.8332, 0.0003, 0.0561], ["Ga", 0.6675, 0.1663, 0.0539], ["Ga", 0.8325, 0.4985, 0.0551], ["Ga", 0.0004, 0.8326, 0.0569], ["Ga", 0.0001, 0.3324, 0.0556], ["N", 0.0, 0.5, 0.0696], ["N", 0.1667, 0.8333, 0.0696], ["N", 0.0, 0.0, 0.0696], ["N", 0.1667, 0.3333, 0.0696], ["N", 0.3333, 0.6667, 0.0696], ["N", 0.3333, 0.1667, 0.0696], ["N", 0.5, 0.5, 0.0696], ["N", 0.6667, 0.8333, 0.0696], ["N", 0.5, 0.0, 0.0696], ["N", 0.6667, 0.3333, 0.0696], ["N", 0.8333, 0.6667, 0.0696], ["N", 0.8333, 0.1667, 0.0696], ["Ga", 0.0, 0.5, 0.1116], ["Ga", 0.1667, 0.8333, 0.1116], ["Ga", 0.0, 0.0, 0.1116], ["Ga", 0.1667, 0.3333, 0.1116], ["Ga", 0.3333, 0.6667, 0.1116], ["Ga", 0.3333, 0.1667, 0.1116], ["Ga", 0.5, 0.5, 0.1116], ["Ga", 0.6667, 0.8333, 0.1116], ["Ga", 0.5, 0.0, 0.1116], ["Ga", 0.6667, 0.3333, 0.1116], ["Ga", 0.8333, 0.6667, 0.1116], ["Ga", 0.8333, 0.1667, 0.1116], ["N", 0.1667, 0.6667, 0.1254], ["N", 0.3333, 1.0, 0.1254], ["N", 0.1667, 0.1667, 0.1254], ["N", 0.3333, 0.5, 0.1254], ["N", 0.5, 0.8333, 0.1254], ["N", 0.5, 0.3333, 0.1254], ["N", 0.6667, 0.6667, 0.1254], ["N", 0.8333, 1.0, 0.1254], ["N", 0.6667, 0.1667, 0.1254], ["N", 0.8333, 0.5, 0.1254], ["N", 0.0, 0.8333, 0.1254], ["N", 1.0, 0.3333, 0.1254], ["Ga", 0.1667, 0.6667, 0.1674], ["Ga", 0.3333, 1.0, 0.1674], ["Ga", 0.1667, 0.1667, 0.1674], ["Ga", 0.3333, 0.5, 0.1674], ["Ga", 0.5, 0.8333, 0.1674], ["Ga", 0.5, 0.3333, 0.1674], ["Ga", 0.6667, 0.6667, 0.1674], ["Ga", 0.8333, 1.0, 0.1674], ["Ga", 0.6667, 0.1667, 0.1674], ["Ga", 0.8333, 0.5, 0.1674], ["Ga", 0.0, 0.8333, 0.1674], ["Ga", 1.0, 0.3333, 0.1674], ["N", 0.0, 0.5, 0.1812], ["N", 0.1667, 0.8333, 0.1812], ["N", 0.0, 0.0, 0.1812], ["N", 0.1667, 0.3333, 0.1812], ["N", 0.3333, 0.6667, 0.1812], ["N", 0.3333, 0.1667, 0.1812], ["N", 0.5, 0.5, 0.1812], ["N", 0.6667, 0.8333, 0.1812], ["N", 0.5, 0.0, 0.1812], ["N", 0.6667, 0.3333, 0.1812], ["N", 0.8333, 0.6667, 0.1812], ["N", 0.8333, 0.1667, 0.1812], ["Ga", 0.0, 0.5, 0.2232], ["Ga", 0.1667, 0.8333, 0.2232], ["Ga", 0.0, 0.0, 0.2232], ["Ga", 0.1667, 0.3333, 0.2232], ["Ga", 0.3333, 0.6667, 0.2232], ["Ga", 0.3333, 0.1667, 0.2232], ["Ga", 0.5, 0.5, 0.2232], ["Ga", 0.6667, 0.8333, 0.2232], ["Ga", 0.5, 0.0, 0.2232], ["Ga", 0.6667, 0.3333, 0.2232], ["Ga", 0.8333, 0.6667, 0.2232], ["Ga", 0.8333, 0.1667, 0.2232], ["N", 0.1667, 0.6667, 0.237], ["N", 0.3333, 1.0, 0.237], ["N", 0.1667, 0.1667, 0.237], ["N", 0.3333, 0.5, 0.237], ["N", 0.5, 0.8333, 0.237], ["N", 0.5, 0.3333, 0.237], ["N", 0.6667, 0.6667, 0.237], ["N", 0.8333, 1.0, 0.237], ["N", 0.6667, 0.1667, 0.237], ["N", 0.8333, 0.5, 0.237], ["N", 0.0, 0.8333, 0.237], ["N", 1.0, 0.3333, 0.237], ["H", 0.3333, 1.0, 0.2589], ["H", 0.1667, 0.1667, 0.2589], ["H", 0.3333, 0.5, 0.2589], ["H", 0.5, 0.8333, 0.2589], ["H", 0.6667, 0.6667, 0.2589], ["H", 0.6667, 0.1667, 0.2589], ["H", 0.8333, 0.5, 0.2589], ["H", 0.0, 0.8333, 0.2589], ["H", 1.0, 0.3333, 0.2589], ["Si", 0.7664, 0.1306, 0.9058], ["Si", 0.7145, 0.7431, 0.66], ["O", 0.1699, 0.9081, 0.9635], ["O", 0.4179, 0.5871, 0.7137], ["O", 0.891, 0.0666, 0.686], ["O", 0.4715, 0.5287, 0.8551], ["Si", 0.4668, 0.2764, 0.7823], ["Al", 0.5996, 0.8864, 0.8809], ["O", 0.7504, 0.9891, 0.735], ["Al", 0.6978, 0.5554, 0.9443], ["Al", 0.7397, 0.5068, 0.7481], ["O", 0.8753, 0.6037, 0.8223], ["Si", 0.8214, 0.6904, 0.8038], ["Al", 0.9963, 0.7415, 0.6644], ["O", 0.4269, 0.0693, 0.6871], ["O", 0.3205, 0.9088, 0.8412], ["N", 0.483, 0.7841, 0.8506], ["O", 0.1558, 0.2273, 0.6738], ["O", 0.3585, 0.8168, 0.7096], ["Si", 0.8496, 0.4571, 0.8356], ["O", 0.2022, 0.3288, 0.8266], ["O", 0.3224, 0.3688, 0.6324], ["Si", 0.0206, 0.314, 0.9397], ["Si", 0.9988, 0.1904, 0.6663], ["Al", 0.3758, 0.3598, 0.8448], ["O", 0.3732, 0.5216, 0.7834], ["O", 0.1702, 0.0724, 0.7222], ["O", 0.6677, 0.4079, 0.6544], ["Al", 0.2983, 0.4906, 0.9338], ["N", 0.8546, 0.7442, 0.6442], ["Si", 0.971, 0.9592, 0.7795], ["Si", 0.1033, 0.7868, 0.8884], ["N", 0.6488, 0.6659, 0.813], ["Si", 0.3995, 0.277, 0.9057], ["Si", 0.309, 0.756, 0.849], ["O", 0.956, 0.8934, 0.7474], ["O", 0.9366, 0.2418, 0.909], ["O", 0.913, 0.1528, 0.9598], ["O", 0.7071, 0.2492, 0.692], ["Al", 0.3487, 0.028, 0.9483], ["O", 0.7078, 0.1921, 0.9319], ["Si", 0.5734, 0.106, 0.7011], ["N", 0.1823, 0.6942, 0.8786], ["O", 0.6999, 0.7859, 0.8686], ["N", 0.6649, 0.5221, 0.7115], ["O", 0.9502, 0.851, 0.8048], ["Al", 0.0447, 0.5111, 0.8884], ["Al", 0.5386, 0.8825, 0.6557], ["O", 0.5702, 0.3373, 0.9061], ["O", 0.1548, 0.0652, 0.8347], ["Si", 0.5942, 0.4585, 0.679], ["O", 0.8636, 0.6858, 0.9617], ["Al", 0.3018, 0.5139, 0.746], ["O", 0.1408, 0.8098, 0.7367], ["O", 0.8444, 0.4337, 0.7537], ["O", 0.7108, 0.4058, 0.9586], ["Al", 0.3314, 0.9926, 0.6571], ["O", 0.2467, 0.636, 0.7495], ["O", 0.7574, 0.9842, 0.9137], ["Si", 0.7665, 0.0483, 0.7678], ["O", 0.3602, 0.3948, 0.9154], ["O", 0.7131, 0.4223, 0.857], ["O", 0.1745, 0.5468, 0.6914], ["O", 0.2424, 0.6277, 0.826], ["O", 0.5955, 0.6807, 0.7552], ["Si", 0.8995, 0.3674, 0.7782], ["O", 0.1342, 0.4613, 0.918], ["O", 0.8059, 0.3036, 0.6301], ["O", 0.1343, 0.5132, 0.633], ["O", 0.3664, 0.6427, 0.9583], ["Al", 0.2048, 0.4795, 0.8081], ["O", 0.437, 0.9284, 0.9584], ["N", 0.3826, 0.2723, 0.8118], ["O", 0.3953, 0.7164, 0.6555], ["Al", 0.6011, 0.648, 0.7194], ["O", 0.8149, 0.3543, 0.8082], ["Si", 0.5664, 0.6903, 0.8448], ["O", 0.1985, 0.9532, 0.8867], ["O", 0.1678, 0.8403, 0.6449], ["O", 0.7192, 0.5907, 0.906], ["Al", 0.2654, 0.0246, 0.8539], ["O", 0.6223, 0.9879, 0.6869], ["Si", 0.2026, 0.1862, 0.8114], ["Si", 0.7179, 0.4478, 0.891], ["Al", 0.498, 0.8142, 0.9449], ["Al", 0.3472, 0.67, 0.693], ["O", 0.8513, 0.2129, 0.7656], ["Al", 0.8227, 0.7604, 0.8885], ["Si", 0.3036, 0.2674, 0.6596], ["O", 0.0565, 0.7556, 0.9231], ["O", 0.0636, 0.4294, 0.7854], ["Si", 0.2755, 0.7884, 0.7406], ["O", 0.9759, 0.1496, 0.632], ["O", 0.018, 0.839, 0.6939], ["O", 0.4567, 0.1571, 0.9741], ["O", 0.5759, 0.4441, 0.7739], ["N", 0.8586, 0.4529, 0.9075], ["O", 0.9408, 0.3941, 0.9581], ["O", 0.6684, 0.864, 0.9623], ["Si", 0.9982, 0.832, 0.9446], ["O", 0.552, 0.533, 0.9617], ["O", 0.4921, 0.7922, 0.9095], ["Si", 0.5487, 0.5845, 0.7832], ["O", 0.4297, 0.3357, 0.6815], ["O", 0.669, 0.8471, 0.6402], ["O", 0.9714, 0.3229, 0.6706], ["O", 0.9729, 0.953, 0.9643], ["O", 0.5684, 0.0955, 0.7349], ["O", 0.6708, 0.0765, 0.8778], ["Si", 0.0736, 0.902, 0.7254], ["Si", 0.8003, 0.3603, 0.9375], ["N", 0.7003, 0.7948, 0.6935], ["O", 0.3029, 0.1311, 0.6428], ["Si", 0.7489, 0.9593, 0.7023], ["O", 0.3613, 0.9074, 0.7649], ["O", 0.8433, 0.9859, 0.7861], ["O", 0.4721, 0.9817, 0.6386], ["O", 0.9641, 0.4469, 0.8549], ["O", 0.9525, 0.7413, 0.8729], ["O", 0.582, 0.5799, 0.658], ["O", 0.3751, 0.2263, 0.7532], ["O", 0.536, 0.1781, 0.7844], ["O", 0.332, 0.1407, 0.9255], ["O", 0.8941, 0.86, 0.9206], ["Si", 0.5136, 0.0414, 0.7674], ["Al", 0.8387, 0.9654, 0.9438], ["O", 0.2165, 0.334, 0.7389], ["Si", 0.0733, 0.4923, 0.6657], ["N", 0.1245, 0.1185, 0.779], ["Si", 0.2171, 0.193, 0.7471], ["O", 0.9568, 0.5476, 0.6656], ["O", 0.3571, 0.2346, 0.8715], ["Al", 0.7933, 0.3622, 0.6647], ["O", 0.8103, 0.6492, 0.7706], ["O", 0.1669, 0.3528, 0.9591], ["O", 0.6141, 0.9913, 0.7813]]}, "definitions": "The barrier for holes is the channel's valence edge less the insulator's, and that for electrons is the insulator's conduction edge less the channel's. By our own rule, the glass's valence edge passes over one filled level for every 20 anions, which in oxides usually puts it 0.2 to 0.7 eV under the highest, and with nitrogen can put it further. Its conduction edge passes over up to as many empty levels that are spread over fewer than ten atoms.", "run_times": ["r²SCAN and HSE06 on the channel's crystal (4 atoms): 11 s on 16 vCPUs (Intel Xeon).", "melt, quench and vibrations of the glass with PET-MAD, 6 runs (122 atoms): 3,260 to 3,949 s each on 4 vCPUs (AMD EPYC).", "r²SCAN relaxation of the glass in the DFT code, 6 runs (122 atoms): 110 to 464 s each on 16 vCPUs (AMD EPYC, Intel Xeon).", "levels of the glass in the DFT code, once with HSE06 and twice with dielectric-dependent PBE0, 6 runs (122 atoms): 209 to 330 s each on 16 vCPUs (AMD EPYC, Intel Xeon).", "melt and quench of the insulator on the channel with PET-MAD, 10 runs (304 atoms): 671 to 2,157 s each on 16 vCPUs (AMD EPYC, Intel Xeon).", "r²SCAN relaxation of the stack in the DFT code, 10 runs (394 atoms): 447 to 1,573 s each on 16 vCPUs (AMD EPYC, Intel Xeon)."]}